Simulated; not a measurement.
{"formula": "RbBiSeS", "space_group": "R3m", "property": "refractive index and optical absorption", "method": {"name": "r²SCAN+rVV10 by independent particles, moved to HSE06's gap, without excitons, local fields, phonons or spin–orbit coupling", "program": "dft", "known_error": "In our tests on 54 crystals with direct gaps over 1.2 eV, it missed the refractive index measured below the gap by 3% on average, while Abbe numbers were about a quarter too high, and absorption near the edge was often only half the measured."}, "notes": ["If p, d or f levels of Bi form a band edge, spin–orbit coupling mixes them, which can brighten a weak or forbidden transition, though not one that parity forbids, and can shrink the spread between polarisations.", "The onsets share the error of HSE06's gap. In our tests on 56 compounds of Tl, Pb or Bi, HSE06 without spin–orbit coupling missed the measured gap by 0.5 eV on average, and was usually too wide.", "Coordinates of k are in the reciprocal axes of the conventional cell.", "The remaining notes are on the crystal's structure and ground state.", "Without spin–orbit coupling, the gap in r²SCAN+rVV10 of a compound of Pb, Bi or Po can be far wider than the real one, as it is in PbTe and Bi₂Te₃.", "With spin–orbit coupling a gap in r²SCAN+rVV10 is usually too narrow, so it needn't be nearer the real one than the gap without."], "caution": "Some of these results are doubtful; see the notes after them.", "values": {"refractive_index_at_long_wavelengths": 2.82, "electronic_permittivity": 7.95, "refractive_index_at_589_nm": 3.22, "refractive_index_at_589_nm_by_polarisation": {"across c": 3.37, "along c": 2.91}, "birefringence_at_long_wavelengths": 0.275, "birefringence_at_589_nm": 0.462, "abbe_number": null, "onset_of_direct_absorption_at_1_per_μm_eV": 2.46, "onset_above_band_gap_eV": 0.56, "onset_of_direct_absorption_at_10_per_μm_eV": 2.67, "direct_absorption_at_589_nm_per_μm": 0, "efficiency_of_an_ideal_solar_cell_0.5_μm_thick_by_direct_absorption_percent": 10.6}, "structure": {"cell": {"a": 4.206, "c": 23.455}, "sites": [["Rb", "3a", 0, 0, 0], ["Bi", "3a", 0, 0, 0.4933], ["Se", "3a", 0, 0, 0.2311], ["S", "3a", 0, 0, 0.7614]], "relaxed_in": "r²SCAN+rVV10", "starting_structure": "a calculated one from the Open Quantum Materials Database"}, "ground_state": {"method": "r²SCAN+rVV10", "program": "dft", "energy_above_hull_meV_per_atom": 3, "magnetic_order": "none"}, "notes_on_the_results": {"notes": ["Every transition is moved up by 0.35 eV, which makes the least direct gap 2.31 eV, as in HSE06. The band gap in HSE06 is 1.90 eV, and without phonons nothing is absorbed between the two.", "The transition across r²SCAN+rVV10's least direct gap, at the zone-boundary point k = (0, 0, 1.5), is weak: its Kane energy 2|p|²/m is 0.48 eV, as a mean over polarisations (0.00 across c and 1.4 along c). The first transition at that point whose mean Kane energy is 1 eV or more lies 0.18 eV higher.", "Some polarisation reaches 1 per μm at 2.35 eV, and at 2.48 eV all of them do, a spread of 0.12 eV. By axis, it is first reached at 2.48 eV across c and 2.35 eV along c.", "Up to 9 eV, the mean ε₂, smoothed by 0.1 eV, has peaks of 17 at 4.0 eV and 2.5 at 7.6 eV.", "The mean index rises by 0.5795 from 656 to 486 nm, for an Abbe number of 3.8, which doesn't count, since the crystal absorbs at or near those wavelengths.", "Sunlight (AM1.5G) offers 16.9 mA/cm² above the band gap of 1.90 eV, of which a film 500 nm thick on a mirror, with no reflection at its front, absorbs 7.3 by direct transitions. With only the radiative loss of a perfect absorber with that gap, a film's efficiency would be 10.6%. With so indirect a gap a real film also absorbs with a phonon's help, as silicon does, and could be far more efficient.", "Spin–orbit coupling, which is left out, narrows the least direct gap by 0.61 eV, and may move the onsets by as much. The absorption at 589 nm could then be much stronger. A solar cell's efficiency could be far from this one."]}, "run_times": {"this_property": ["HSE06 single point with band energies (4 atoms, 100 k-points, bands at 5 k-points): 12 s on 16 vCPUs (Intel Xeon).", "r²SCAN+rVV10 single point with independent-particle optics (4 atoms, 196 k-points, 45 bands, k·p interpolation between the k-points): 31 s on 4 vCPUs (Intel Xeon).", "r²SCAN+rVV10 single point with independent-particle optics (4 atoms, 196 k-points, 1 k-point for the optics, 9 empty bands): 15 s on 4 vCPUs (Intel Xeon).", "Together these used 6.3 vCPU-minutes."]}}